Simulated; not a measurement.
{"formula": "Sr2YSnO6", "space_group": "P2_1/c", "property": "band gap", "method": {"name": "HSE06, without phonons or spin–orbit coupling", "program": "dft", "known_error": "We have no test on such magnets, and in our tests on 44 magnetic insulators of 3d metals HSE06 missed the measured gap by 0.7 eV on average."}, "notes": ["The least direct gap is taken within one spin.", "HSE06 with spin–orbit coupling isn't set up here for magnets.", "Spin–orbit coupling, which is left out, may change this gap.", "Coordinates of k are in the reciprocal axes of the conventional cell.", "The remaining notes are on the crystal's structure and ground state.", "r²SCAN can give a metal moments that are too large, or that the real one lacks, and can choose the wrong order."], "caution": "The crystal's structure or ground state is in some doubt; see the notes after the results.", "structure": {"cell": {"a": 5.854, "b": 5.96, "c": 10.167, "beta": 125.06}, "sites": [["Sr", "4e", 0.2614, 0.0416, 0.7491], ["Y", "2a", 0, 0, 0], ["Sn", "2d", 0.5, 0, 0.5], ["O", "4e", 0.1735, 0.0295, 0.261], ["O", "4e", 0.2647, 0.7025, 0.044], ["O", "4e", 0.3493, 0.2231, 0.0486]], "relaxed_in": "r²SCAN", "starting_structure": "a calculated one from the Alexandria database"}, "values": {"band_gap_eV": 0.14, "gap_type": "indirect", "valence_top_at": "zone-boundary point k = (0.5, 0.5, 0)", "conduction_bottom_at": "Γ", "least_direct_gap_eV": 0.2, "least_direct_gap_at": "Γ", "band_gap_with_spin_orbit_eV": null, "sizes_of_the_largest_moments_within_atomic_spheres_μB": {"O": 0.24}}, "ground_state": {"method": "r²SCAN", "program": "dft", "energy_above_hull_meV_per_atom": 89, "band_gap_eV": 0.0, "band_gap_with_spin_orbit_eV": 0.0, "magnetic_order": "ferromagnetic"}, "notes_on_the_results": {"notes": ["Both edges belong to the minority spin.", "The remaining notes are on the crystal's structure and ground state.", "The crystal's carriers and moments are those of holes in its anions' p bands. A functional without exact exchange spreads such holes too far, and so can a hybrid on the same symmetric structure. A real crystal would probably trap them, on single anions or in bonds between two, and not be a magnetic metal."]}, "run_times": {"this_property": ["HSE06 single point with band energies, 2 runs (20 atoms, 60 k-points, spin-polarised): 97 s (bands at 13 k-points) and 2.3 min (bands at 5 k-points) on 16 vCPUs."]}}